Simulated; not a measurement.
{"conductor": "Ru (hcp)", "boundary": "(10-13)[1-210] symmetric tilt boundary", "disorientation_deg": 62, "guest": "C", "series": ["The resistance that guests add to the (10-13)[1-210] symmetric tilt boundary of Ru (hcp)", "The resistance that C adds to conductors' grain boundaries"], "method": "Landauer transmission at zero bias between two semi-infinite perfect crystals, from plane-wave PAW DFT in our DFT code, in r²SCAN, PBEsol and LAK (the meta-GGA of Lebeda, Aschebrock and Kümmel), all on one structure. The junction's potential comes from a slab of 79 atoms, with about 15 Å or more of each crystal, k-points that span 38 Å or more, a Gaussian smearing of 0.1 eV and no search for lower electronic states. Each crystal's potential comes from a bulk run of its own. The plane waves fade out smoothly around 450 eV in r²SCAN, 390 eV in PBEsol and 570 eV in LAK. The conductance per area, G, is averaged over the electrons' energies at 300 K, with the atoms at rest, and is summed over 1,110 inequivalent k-points in r²SCAN, which the program refined. With G₁ and G₂ the perfect crystals' ballistic conductances, the specific resistance is 1/G − (1/G₁ + 1/G₂)/2, a formula that takes the arriving electrons' directions to be randomised. 1 fΩ m² is 10⁻¹⁵ Ω m². Those sizes and methods are of the cell with 4.5 guests per nm². The clean boundary has the same cutoffs, in its own repeat.", "structure_found_by": "The clean boundary is flat, ordered and at 0 K. 1,768 trials on interatomic potentials, ranked by the learned potential PET-MAD, proposed its forms. r²SCAN relaxed the best in a periodic bicrystal, whose boundaries are about 13 Å apart, and this is the lowest that ended soundly, or the simplest that ties with it. It was then set between two perfect crystals at r²SCAN's lattice, which were held at the offset of that bicrystal's grains, and r²SCAN relaxed the 18 Å between them again, in a slab with about 7 Å or more of each. At 1.5 guests per nm², a learned potential proposed the guest's sites, r²SCAN relaxed 11 of them, and the lowest sound one was taken. Each denser cell starts from that site in a smaller repeat, with no new search, so it needn't be the lowest form at its coverage, and whether it would form wasn't calculated. Every cell was relaxed as a bicrystal with guests at one of its two boundaries, whose grains could part and slide, and then between perfect crystals as the clean one was. The guests are an ordered array, and not a random one. The dilute guest had no moment over 0.1 μB, so no cell has spin.", "tests": "On 15 ordered grain boundaries in 11 conductors, 25 Å of each crystal in the slab changed the resistance by at most 0.5%. Relaxing a region about 10 Å thicker around each of those boundaries changed its resistance by at most 2%. As a second code, SIESTA with TBtrans repeated 200 of our smaller ordered boundaries in PBEsol, on the same structures and by the same formula. Of those, 95 had a guest, and 183 were drawn at random. It gave no result on 2 more. Our DFT code's whole resistance differed from SIESTA's by a median 1.3%, and by at most 20%. In seven null tests, in which the guest was the host's own atom in a shaken supercell, the resistance came within 1.5% of the clean boundary's, and our margin for a real change is twice that. Without the refined run, what the guests add in the main method moved by a median 0.2% of the clean boundary's resistance, and by at most 3%, in 51 cells of 19 cases. A null test at copper's coherent twin was then 3.6% off, so without that run the margin is 7% at a boundary that reflects under a tenth.", "lab_check": "We found no usable measurement of what a known amount of an impurity adds to a boundary's resistance. On elemental metals' clean boundaries this method missed its lab check, as in earlier studies, since real polycrystals resisted up to several times as much.", "the_dilute_site": {"about": "In r²SCAN, PBEsol and RPBE, on r²SCAN's structures, scaled to each method's lattice, at a fixed length and at 0 K. A negative energy favours the boundary over the guest's lowest site in the bulk. In 20 tests, twice the area moved such an energy by about 0.04 eV on average (3 to 6% of the mean size), and by 0.2 eV at most. The lab check above isn't of these energies.", "sort": "an added atom", "distance_from_the_boundary's_plane_A": 0.0, "segregation_energy_eV": {"r²SCAN": -1.34, "PBEsol": -1.43, "RPBE": -1.19}}, "by_coverage": [{"guests_per_nm2": 1.5, "guests'_spacing_along_their_rows_and_between_those_A": [8.1, 8.2], "doubts": ["Some of these results are doubtful; see the notes after them."], "results": {"r²SCAN": {"specific_resistance_fOhm_m2": 0.325, "conductance_per_fOhm_m2": 1.121, "perfect_crystal's_ballistic_conductance_per_fOhm_m2": 1.76, "percent_of_channels_reflected": 36.4, "program's_estimate_of_the_k_sum's_error_in_the_conductance_percent": 0.7}, "PBEsol": {"specific_resistance_fOhm_m2": 0.326, "conductance_per_fOhm_m2": 1.115, "perfect_crystal's_ballistic_conductance_per_fOhm_m2": 1.75, "percent_of_channels_reflected": 36.4, "program's_estimate_of_the_k_sum's_error_in_the_conductance_percent": 0.8}, "LAK": {"specific_resistance_fOhm_m2": 0.327, "conductance_per_fOhm_m2": 1.122, "perfect_crystal's_ballistic_conductance_per_fOhm_m2": 1.77, "percent_of_channels_reflected": 36.6, "program's_estimate_of_the_k_sum's_error_in_the_conductance_percent": 0.8}}, "clean_boundary's_specific_resistance_fOhm_m2": {"r²SCAN": 0.319, "PBEsol": 0.32, "LAK": 0.319}, "added_resistance_fOhm_m2": {"r²SCAN": 0.007, "PBEsol": 0.006, "LAK": 0.008}, "added_as_percent_of_the_clean": {"r²SCAN": 2, "PBEsol": 2, "LAK": 3}, "agreement": "The change is within our margin of 3% in every method.", "in_r²SCAN": {"guest's_neighbours_within_1.25_times_its_shortest_bonds_A": {"Ru": [2.09, 2.09, 2.09, 2.09, 2.09, 2.09]}, "widening_over_the_clean_boundary_A": 0.05, "grains'_slide_from_the_start_A": 0.0, "largest_change_in_a_distance_under_3.5_A_from_the_start_A": 0.01, "guest's_Bader_charge_e": -0.87}, "notes_on_the_results": {"doubts": ["In r²SCAN and PBEsol and LAK this cell or the clean one lacks the second, refined self-consistent run, so their difference is less sure.", "In the transmission's longer slab r²SCAN leaves a force of 0.16 eV/Å on a relaxed atom."]}}, {"guests_per_nm2": 2.25, "guests'_spacing_along_their_rows_and_between_those_A": [5.4, 8.2], "doubts": ["Some of these results are doubtful; see the notes after them."], "results": {"r²SCAN": {"specific_resistance_fOhm_m2": 0.343, "conductance_per_fOhm_m2": 1.096, "perfect_crystal's_ballistic_conductance_per_fOhm_m2": 1.76, "percent_of_channels_reflected": 37.6, "program's_estimate_of_the_k_sum's_error_in_the_conductance_percent": 0.9}, "PBEsol": {"specific_resistance_fOhm_m2": 0.344, "conductance_per_fOhm_m2": 1.091, "perfect_crystal's_ballistic_conductance_per_fOhm_m2": 1.75, "percent_of_channels_reflected": 37.6, "program's_estimate_of_the_k_sum's_error_in_the_conductance_percent": 0.9}, "LAK": {"specific_resistance_fOhm_m2": 0.346, "conductance_per_fOhm_m2": 1.096, "perfect_crystal's_ballistic_conductance_per_fOhm_m2": 1.76, "percent_of_channels_reflected": 37.9, "program's_estimate_of_the_k_sum's_error_in_the_conductance_percent": 0.8}}, "clean_boundary's_specific_resistance_fOhm_m2": {"r²SCAN": 0.319, "PBEsol": 0.32, "LAK": 0.319}, "added_resistance_fOhm_m2": {"r²SCAN": 0.025, "PBEsol": 0.024, "LAK": 0.027}, "added_as_percent_of_the_clean": {"r²SCAN": 8, "PBEsol": 7, "LAK": 9}, "agreement": "All 3 methods with a value have it raise the resistance, by 7% to 9%.", "in_r²SCAN": {"guest's_neighbours_within_1.25_times_its_shortest_bonds_A": {"Ru": [2.1, 2.1, 2.1, 2.1, 2.1, 2.1]}, "widening_over_the_clean_boundary_A": 0.07, "grains'_slide_from_the_start_A": 0.0, "largest_change_in_a_distance_under_3.5_A_from_the_start_A": 0.05, "guest's_Bader_charge_e": -0.88}, "notes_on_the_results": {"doubts": ["In r²SCAN and PBEsol and LAK this cell or the clean one lacks the second, refined self-consistent run, so their difference is less sure.", "In the transmission's longer slab r²SCAN leaves a force of 0.14 eV/Å on a relaxed atom."]}}, {"guests_per_nm2": 4.5, "guests'_spacing_along_their_rows_and_between_those_A": [2.7, 8.2], "doubts": ["Some of these results are doubtful; see the notes after them."], "results": {"r²SCAN": {"specific_resistance_fOhm_m2": 0.383, "conductance_per_fOhm_m2": 1.05, "perfect_crystal's_ballistic_conductance_per_fOhm_m2": 1.76, "percent_of_channels_reflected": 40.2, "program's_estimate_of_the_k_sum's_error_in_the_conductance_percent": 0.8}, "PBEsol": {"specific_resistance_fOhm_m2": 0.382, "conductance_per_fOhm_m2": 1.048, "perfect_crystal's_ballistic_conductance_per_fOhm_m2": 1.75, "percent_of_channels_reflected": 40.0, "program's_estimate_of_the_k_sum's_error_in_the_conductance_percent": 0.8}, "LAK": {"specific_resistance_fOhm_m2": 0.389, "conductance_per_fOhm_m2": 1.046, "perfect_crystal's_ballistic_conductance_per_fOhm_m2": 1.76, "percent_of_channels_reflected": 40.7, "program's_estimate_of_the_k_sum's_error_in_the_conductance_percent": 0.8}}, "clean_boundary's_specific_resistance_fOhm_m2": {"r²SCAN": 0.319, "PBEsol": 0.32, "LAK": 0.319}, "added_resistance_fOhm_m2": {"r²SCAN": 0.065, "PBEsol": 0.062, "LAK": 0.07}, "added_as_percent_of_the_clean": {"r²SCAN": 20, "PBEsol": 19, "LAK": 22}, "agreement": "All 3 methods with a value have it raise the resistance, by 19% to 22%.", "in_r²SCAN": {"guest's_neighbours_within_1.25_times_its_shortest_bonds_A": {"Ru": [2.07, 2.07, 2.07, 2.07, 2.1, 2.1]}, "widening_over_the_clean_boundary_A": 0.15, "grains'_slide_from_the_start_A": 0.01, "largest_change_in_a_distance_under_3.5_A_from_the_start_A": 0.1, "guest's_Bader_charge_e": -0.81}, "notes_on_the_results": {"doubts": ["In r²SCAN and PBEsol and LAK this cell or the clean one lacks the second, refined self-consistent run, so their difference is less sure.", "In the transmission's longer slab r²SCAN leaves a force of 0.14 eV/Å on a relaxed atom."]}}], "the_boundary": {"about": "In r²SCAN, for the clean boundary in the periodic bicrystal. A bond joins atoms within 3.24 Å. An atom is disturbed if its neighbours lie, as a root mean square, over a tenth of the shortest bond from their places in either grain.", "lattice_constants_A": [2.704, 2.704, 4.262], "energy_J_m2": 0.772, "excess_volume_A3_per_A2": 0.11, "repeat's_area_A2": 22.2, "the_boundary's_plane_is": "a mirror", "disturbed_atoms_per_nm2": 18.0, "net_bonds_missing_per_nm2": 4.5, "shortest_distances_A": {"bicrystal": {"Ru–Ru": 2.51}, "bulk": {"Ru–Ru": 2.64}}}, "structure_at_4.5_guests_per_nm2": {"guest's_place_among_the_atoms_between_counted_from_0": 16, "repeat_in_the_plane_A": [[2.7041, 0.0, 0.0], [-1.3521, 8.2173, 0.0]], "lower_crystal": {"fills_the_heights_below_A": 4.309, "vectors_A": [[-2.7041, 0.0, 0.0], [1.3521, -8.2173, 0.0], [-1.3521, 2.0022, 1.2147]], "atoms_A": [["Ru", 0.676, 3.326, 5.018], ["Ru", 2.028, 2.888, 7.245]]}, "atoms_between_A": [["Ru", 0.676, 7.089, 4.817], ["Ru", 0.676, 3.313, 5.028], ["Ru", 0.676, 0.877, 6.029], ["Ru", -0.676, 5.316, 6.236], ["Ru", 2.028, 2.884, 7.248], ["Ru", 0.676, 7.328, 7.431], ["Ru", 0.676, 4.873, 8.469], ["Ru", 0.676, 1.103, 8.668], ["Ru", -0.676, 6.875, 9.637], ["Ru", 2.028, 3.112, 9.904], ["Ru", 2.028, 0.716, 10.872], ["Ru", 0.676, 5.097, 11.084], ["Ru", 0.676, 2.683, 12.182], ["Ru", -0.676, 7.089, 12.212], ["Ru", -0.676, 4.664, 13.553], ["Ru", 2.028, 0.918, 13.553], ["C", 0.676, 6.27, 13.553], ["Ru", -0.676, 7.089, 14.894], ["Ru", 0.676, 2.683, 14.924], ["Ru", 0.676, 5.097, 16.022], ["Ru", 2.028, 0.716, 16.233], ["Ru", 2.028, 3.112, 17.202], ["Ru", -0.676, 6.875, 17.469], ["Ru", 0.676, 1.103, 18.438], ["Ru", 0.676, 4.873, 18.636], ["Ru", 0.676, 7.328, 19.675], ["Ru", 2.028, 2.884, 19.858], ["Ru", -0.676, 5.316, 20.87], ["Ru", 0.676, 0.877, 21.076], ["Ru", 0.676, 3.313, 22.078], ["Ru", 0.676, 7.089, 22.289]], "upper_crystal": {"fills_the_heights_above_A": 22.797, "vectors_A": [[2.7041, 0.0, 0.0], [-1.3521, 8.2173, 0.0], [1.3521, -2.0022, 1.2147]], "atoms_A": [["Ru", 0.676, 4.891, 18.646], ["Ru", -0.676, 5.329, 20.873]]}}, "run_times": ["r²SCAN relaxation between two leads, in our DFT code (54 atoms): 9 s on one H200.", "r²SCAN relaxation of a bicrystal and its third vector, in our DFT code, 4 runs (88 to 133 atoms): 27 to 149 s each on 32 vCPUs (AMD EPYC, Intel Xeon).", "r²SCAN relaxation between two leads, in our DFT code, 3 runs (55 to 163 atoms): 111 to 848 s each on 32 vCPUs (AMD EPYC 9755, Intel Xeon).", "r²SCAN transmission in our DFT code, 2 runs (79 to 235 atoms): 96 to 328 s each on one H100.", "PBEsol transmission in our DFT code, 2 runs (79 to 235 atoms): 91 to 253 s each on one H100.", "LAK transmission in our DFT code, 2 runs (79 to 235 atoms): 109 to 369 s each on one H100.", "r²SCAN transmission in our DFT code, 2 runs (78 to 157 atoms): 558 to 3,664 s each on 32 vCPUs (AMD EPYC 9755, Intel Xeon).", "PBEsol transmission in our DFT code, 2 runs (78 to 157 atoms): 310 to 1,472 s each on 32 vCPUs (AMD EPYC).", "LAK transmission in our DFT code, 2 runs (78 to 157 atoms): 797 to 6,793 s each on 32 vCPUs (AMD EPYC 9755, Intel Xeon).", "r²SCAN relaxation of a bicrystal and its third vector, in our DFT code, 2 runs (44 to 45 atoms): 54 to 187 s each on 16 vCPUs (AMD EPYC 9755, Intel Xeon)."]}